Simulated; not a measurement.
{"formula": "PbN2S2", "space_group": "P2_12_12_1", "property": "orbital make-up of the electronic states", "method": {"name": "r²SCAN+rVV10, with Löwdin's projections of the states", "program": "our DFT code", "known_error": "In our tests on 61 crystals, our DFT code and VASP agreed within 0.05 eV on a centre and 1 point on a share nine times in ten, but another choice of orbitals often changes a share by 10 to 60% of itself, and typically moves a centre by 0.1 eV, or by 0.3 for an early metal's d and 0.7 for a metal's p."}, "notes": ["Our DFT code projects the states on free atoms' orbitals, made orthogonal by Löwdin's method, and our own script averages over energy, so counts and shares are approximate.", "A shell's centre is the mean energy of the middle 80% of its filled states, over all its element's atoms, and its marks are the means around their 10% and 90% points. Its count includes its share of the bonds, so a formally empty shell has one too.", "What a shell has below the lowest energy that is counted, as in the 2s bands of N, O and F, is left out, so its count can be short.", "Energies are from the valence-band top, and states are counted down to −12 eV, or −17 for Pb 6s. A shell may have gaps between its marks, so its centre is a mean and needn't be a level. Weight in a distant band can pull a mark far out, and the centre too.", "The shares of the highest filled and the lowest empty state are means over any states that are degenerate with them. Those within 0.3 eV can differ, since a flatter band nearby can outweigh that state.", "The rest of the states lies in shells that aren't named, such as most elements' outer s, or in no orbital, as between the atoms.", "These states are calculated without spin–orbit coupling, which would split Pb 6p."], "caution": "The crystal's structure or ground state is in some doubt; see the notes after the results.", "structure": {"cell": {"a": 4.132, "b": 7.465, "c": 12.718}, "sites": [["Pb", "4a", 0.0993, 0.1359, 0.1191], ["N", "4a", 0.0139, 0.4057, 0.0188], ["N", "4a", 0.1966, 0.4107, 0.6694], ["S", "4a", 0.0562, 0.5995, 0.7267], ["S", "4a", 0.0865, 0.5893, 0.0685]], "relaxed_in": "r²SCAN+rVV10", "starting_structure": "a calculated one from the Materials Project"}, "values": {"filled_shells": {"Pb 6s": {"electrons_per_atom": 1.9, "centre_eV": -6.71, "lower_mark_eV": -9.2, "upper_mark_eV": -1.7}, "Pb 6p": {"electrons_per_atom": 1.3, "centre_eV": -3.13, "lower_mark_eV": -7.5, "upper_mark_eV": -0.8}, "N 2p": {"electrons_per_atom": 3.7, "centre_eV": -3.86, "lower_mark_eV": -7.5, "upper_mark_eV": -0.9}, "S 3p": {"electrons_per_atom": 3.4, "centre_eV": -3.72, "lower_mark_eV": -7.6, "upper_mark_eV": -0.6}}, "shares_within_0.3_eV_of_the_valence_band_top_percent": {"S 3p": 46, "N 2p": 37, "Pb 6s": 8, "Pb 6p": 6, "the rest": 4}, "shares_within_0.3_eV_of_the_conduction_band_bottom_percent": {"S 3p": 42, "N 2p": 40, "Pb 6p": 10, "the rest": 7}, "shares_of_the_highest_filled_state_percent": {"S 3p": 42, "N 2p": 39, "Pb 6s": 9, "Pb 6p": 6, "the rest": 4}, "shares_of_the_lowest_empty_state_percent": {"S 3p": 43, "N 2p": 41, "Pb 6p": 9, "Pb 6s": 1, "the rest": 7}}, "ground_state": {"method": "r²SCAN+rVV10", "program": "our DFT code", "energy_above_hull_meV_per_atom": 502, "magnetic_order": "none"}, "notes_on_the_results": {"notes": ["The remaining notes are on the crystal's structure and ground state.", "Learned potentials relaxed some other structures of this formula and put them higher, and DFT didn't calculate them, so one may still be lower.", "Spin–orbit coupling narrows the gap in r²SCAN+rVV10 little, if at all. In our tests on such compounds of Pb, Bi or Po, that gap was typically 20 to 30% narrower than HSE06's, which may itself be too wide."]}, "run_times": {"this_property": ["Our DFT code, r²SCAN+rVV10 single point with density of states (20 atoms, 72 k-points, 560-point k-mesh for the density of states): 38 s on 16 vCPUs (AMD EPYC)."]}}